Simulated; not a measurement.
{"formula": "InF", "space_group": "P4/nmm", "property": "electric field gradients and quadrupole couplings", "method": {"name": "r²SCAN+rVV10", "program": "dft", "known_error": "In our tests on 74 crystals, 83 quadrupole couplings of various elements lay typically 10% from the measured ones, and within 25% four times in five, though small ones can be far off."}, "notes": ["The gradients are for atoms at rest. Vzz is the tensor's principal value of largest size. A coupling is the size of eQVzz/h, for the isotope's tabulated quadrupole moment Q (Stone, IAEA, INDC(NDS)-0833, 2021).", "Spin–orbit coupling is left out, which can move the gradients at and beside In. In our tests it moved some heavy elements' by next to nothing, and Bi's in Bi₂Se₃ by over half."], "caution": "Some of these results are doubtful; see the notes after them.", "structure": {"origin_choice": 2, "cell": {"a": 3.889, "c": 4.873}, "sites": [["In", "2c", 0.25, 0.25, 0.2938], ["F", "2a", 0.75, 0.25, 0]], "relaxed_in": "r²SCAN+rVV10", "starting_structure": "a calculated one from the Alexandria database"}, "values": {"sites": {"In": {"Vzz_1e21_V_per_m2": -5.89, "asymmetry": 0.0, "Vzz_axis": "along c", "isotope": "115In", "quadrupole_coupling_size_MHz": 110, "highest_NQR_line_MHz": 18.3}, "F": {"Vzz_1e21_V_per_m2": 0.75, "asymmetry": 0.0}}}, "ground_state": {"method": "r²SCAN+rVV10", "program": "dft", "energy_above_hull_meV_per_atom": 23, "magnetic_order": "none"}, "notes_on_the_results": {"notes": ["By Löwdin's projections, In's p orbital along the axis of Vzz holds 0.40 electrons, and the two across it 0.34 each on average. These counts move charge from anions to cations, so they compare only between sites with like neighbours, and to about 0.03 electron. In our tests an imbalance of under 0.2 electron followed the gradient poorly.", "At F, a coarser mesh of k-points may change the gradient by up to a quarter, or by 0.04 × 10²¹ V/m² where it is small."]}, "run_times": {"this_property": ["r²SCAN+rVV10 single point with electric field gradients, 2 runs (4 atoms): 6 s (5,324 k-points) and 14 s (13,500 k-points) on 16 vCPUs (AMD EPYC).", "r²SCAN+rVV10 single point (4 atoms, 2,880 k-points): 12 s on 4 vCPUs (AMD EPYC).", "Together these used 6.1 vCPU-minutes."]}}